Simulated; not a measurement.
{"formula": "Ba3CuZn3", "space_group": "C2/m", "property": "electric field gradients and quadrupole couplings", "method": {"name": "r²SCAN", "program": "dft", "known_error": "In our tests on 74 crystals, 83 quadrupole couplings of various elements lay typically 10% from the measured ones, and within 25% four times in five, though small ones can be far off."}, "notes": ["The gradients are for atoms at rest. Vzz is the tensor's principal value of largest size. A coupling is the size of eQVzz/h, for the isotope's tabulated quadrupole moment Q (Stone, IAEA, INDC(NDS)-0833, 2021). A site's number counts its element's sites in the structure's order."], "caution": "Some of these results are doubtful; see the notes after them.", "structure": {"cell": {"a": 12.165, "b": 4.549, "c": 16.658, "beta": 110.89}, "sites": [["Ba", "4i", 0.024, 0, 0.3973], ["Ba", "4i", 0.1007, 0, 0.9173], ["Ba", "4i", 0.2517, 0, 0.2407], ["Cu", "4i", 0.2686, 0, 0.603], ["Zn", "4i", 0.3086, 0, 0.4587], ["Zn", "4i", 0.4039, 0, 0.9205], ["Zn", "4i", 0.44, 0, 0.7517]], "relaxed_in": "r²SCAN", "starting_structure": "a calculated one from the Alexandria database"}, "values": {"sites": {"Ba1": {"Vzz_1e21_V_per_m2": 4.64, "asymmetry": 0.33, "isotope": "137Ba", "quadrupole_coupling_size_MHz": 26.5, "highest_NQR_line_MHz": 13.5}, "Ba2": {"Vzz_1e21_V_per_m2": 4.03, "asymmetry": 0.96, "isotope": "137Ba", "quadrupole_coupling_size_MHz": 23.0, "highest_NQR_line_MHz": 13.2}, "Ba3": {"Vzz_1e21_V_per_m2": -6.99, "asymmetry": 0.89, "isotope": "137Ba", "quadrupole_coupling_size_MHz": 39.9, "highest_NQR_line_MHz": 22.4}, "Cu": {"Vzz_1e21_V_per_m2": 2.58, "asymmetry": 0.69, "Vzz_axis": "at 81° to its shortest bond (to Zn)", "isotope": "63Cu", "quadrupole_coupling_size_MHz": 13.7, "highest_NQR_line_MHz": 7.39}, "Zn1": {"Vzz_1e21_V_per_m2": 5.62, "asymmetry": 0.49, "isotope": "67Zn", "quadrupole_coupling_size_MHz": 16.6, "highest_NQR_line_MHz": 4.77}, "Zn2": {"Vzz_1e21_V_per_m2": -5.48, "asymmetry": 0.55, "isotope": "67Zn", "quadrupole_coupling_size_MHz": 16.2, "highest_NQR_line_MHz": 4.6}, "Zn3": {"Vzz_1e21_V_per_m2": -5.34, "asymmetry": 0.8, "isotope": "67Zn", "quadrupole_coupling_size_MHz": 15.8, "highest_NQR_line_MHz": 4.31}}}, "ground_state": {"method": "r²SCAN", "program": "dft", "energy_above_hull_meV_per_atom": 47, "magnetic_order": "none"}, "notes_on_the_results": {"notes": ["By Löwdin's projections, Cu's d orbitals hold 9.80 electrons, and dxy + dx²−y² − (dxz + dyz)/2 − dz² is −0.01, with z along the axis of Vzz. These counts move charge from anions to cations, so they compare only between sites with like neighbours, and to about 0.03 electron. A positive imbalance makes Vzz more positive, but uneven p orbitals, which aren't counted, often outweigh it.", "At Ba1, Ba2, Ba3, Zn1, Zn2 and Zn3, a coarser mesh of k-points may change the gradient by up to a quarter, or by 0.04 × 10²¹ V/m² where it is small.", "Where the asymmetry is near 1, Vzz's sign and axis say little."]}, "run_times": {"this_property": ["r²SCAN single point with electric field gradients, 2 runs (14 atoms): 23 s (225 k-points) and 43 s (480 k-points) on 16 vCPUs (AMD EPYC).", "r²SCAN single point (14 atoms, 225 k-points): 31 s on 16 vCPUs (AMD EPYC).", "Together these used 26 vCPU-minutes."]}}